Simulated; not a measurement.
{"material": "amorphous Y₀.₉Ta₀.₁O₁.₆ on GaN", "family": "amorphous insulators on GaN and silicon carbide", "design": {"channel": "GaN", "host": "Y", "guest": "Ta", "share": 0.1, "nitrogen": 0}, "what": "one periodic stack of amorphous Y₀.₉Ta₀.₁O₁.₆ and GaN(0001), with two interfaces", "formula": "Ga120Ta4Y36H18N120O73", "method": "Quenched from the melt with the learned potential PET-MAD, and partly relaxed in r²SCAN with the channel's inner planes held. The barriers use this stack's line-up, HSE06 edges for the channel, and dielectric-dependent PBE0 edges for the vibrating glass. The channel is two mirrored halves, whose backs are capped with hydrogen and face each other across a gap.", "check_against_measurements": {"summary": "Barriers for holes were compared with 18 photoemission values from three groups, mostly of simple oxides on GaN. A change of insulator within one group's values was 0.63 eV off, against 1.03 eV for predicting no change, but among the metal oxides alone it was hardly better than predicting no change. Barriers for electrons failed the same check (1.6 eV off, no better than no change), and oxynitrides, the interface's own dipole and the other properties are unchecked.", "properties": {"barrier for holes": {"bar": "missed, with an error in a change of 0.63 eV, where 0.5 was allowed and predicting no change gives 1.03", "least_change_taken_as_resolved": "0.65 eV"}}, "failed": {"barrier for electrons": "an error in a change of 1.63 eV, against a bar of 0.50 and 1.60 for predicting no change"}}, "known_limit": "Against 12 measured cases on GaN and SiC, ten of this method's conduction edges were within about 0.8 eV, as often high as low. MgO's was about 3 eV too low, and that of an oxide of Al and Ti 1.5 eV too high. So a change in the barrier for electrons between insulators was no better than predicting none.", "caveats": ["By our own rule, a cell is partly crystallised if its cations' strongest Bragg peak is over half a perfect crystal's. Glassy ones have 0.15 to 0.4 of it, and some lie between.", "The hybrid's gaps of these glasses can miss those of real films by about 2 eV either way. Silica's is 9.9 eV against a measured 8.9 (Afanas'ev and Stesmans, 2000), and MgO's barriers on GaN are 2.3 eV for holes and 0.1 for electrons, against a measured 1.2 and 2.8 (Supardan and colleagues, 2019)."], "quench_ps": 13.8, "partly_crystallised": false, "strongest_bragg_peak_of_the_cations": 0.341, "barriers_ev": {"electrons": 0.574, "holes": 2.003}, "r2scan_gap_at_one_k_point_ev": 2.227, "largest_force_left_ev_angstrom": 0.032, "structure_from_learned_potential": {"lattice_angstrom": [[9.567, 5.524, 0.0], [-9.567, 5.524, 0.0], [0.0, 0.0, 45.734]], "sites_fractional": [["Ga", 0.0076, 0.4987, 0.6133], ["Ga", 0.1716, 0.8278, 0.6147], ["Ga", 0.0062, 0.0026, 0.6149], ["Ga", 0.1786, 0.3365, 0.6154], ["Ga", 0.3417, 0.6677, 0.6123], ["Ga", 0.3411, 0.166, 0.6154], ["Ga", 0.5095, 0.5024, 0.6139], ["Ga", 0.6728, 0.8313, 0.6137], ["Ga", 0.5026, 0.9987, 0.6125], ["Ga", 0.6715, 0.3343, 0.6157], ["Ga", 0.8419, 0.6657, 0.6141], ["Ga", 0.8365, 0.1665, 0.605], ["N", 0.1719, 0.6634, 0.5988], ["N", 0.3362, 0.9988, 0.5996], ["N", 0.1745, 0.1685, 0.6006], ["N", 0.3408, 0.4999, 0.5993], ["N", 0.5086, 0.8354, 0.5988], ["N", 0.5057, 0.3321, 0.6002], ["N", 0.6757, 0.6679, 0.5992], ["N", 0.8384, 0.9996, 0.5994], ["N", 0.6701, 0.1684, 0.5989], ["N", 0.8389, 0.4969, 0.5998], ["N", 0.0056, 0.8353, 0.6003], ["N", 0.008, 0.3311, 0.5994], ["Ga", 0.1675, 0.667, 0.5567], ["Ga", 0.3327, 0.9999, 0.5572], ["Ga", 0.1682, 0.1671, 0.5577], ["Ga", 0.3345, 0.4998, 0.557], ["Ga", 0.5011, 0.8335, 0.5566], ["Ga", 0.5003, 0.3328, 0.5575], ["Ga", 0.6677, 0.6663, 0.5569], ["Ga", 0.8339, 0.9975, 0.556], ["Ga", 0.665, 0.1674, 0.5559], ["Ga", 0.8335, 0.4995, 0.5573], ["Ga", 0.0008, 0.8334, 0.5575], ["Ga", 0.0035, 0.3354, 0.556], ["N", 0.0, 0.5, 0.5427], ["N", 0.1667, 0.8333, 0.5427], ["N", 0.0, 0.0, 0.5427], ["N", 0.1667, 0.3333, 0.5427], ["N", 0.3333, 0.6667, 0.5427], ["N", 0.3333, 0.1667, 0.5427], ["N", 0.5, 0.5, 0.5427], ["N", 0.6667, 0.8333, 0.5427], ["N", 0.5, 0.0, 0.5427], ["N", 0.6667, 0.3333, 0.5427], ["N", 0.8333, 0.6667, 0.5427], ["N", 0.8333, 0.1667, 0.5427], ["Ga", 0.0, 0.5, 0.4999], ["Ga", 0.1667, 0.8333, 0.4999], ["Ga", 0.0, 0.0, 0.4999], ["Ga", 0.1667, 0.3333, 0.4999], ["Ga", 0.3333, 0.6667, 0.4999], ["Ga", 0.3333, 0.1667, 0.4999], ["Ga", 0.5, 0.5, 0.4999], ["Ga", 0.6667, 0.8333, 0.4999], ["Ga", 0.5, 0.0, 0.4999], ["Ga", 0.6667, 0.3333, 0.4999], ["Ga", 0.8333, 0.6667, 0.4999], ["Ga", 0.8333, 0.1667, 0.4999], ["N", 0.1667, 0.6667, 0.4859], ["N", 0.3333, 1.0, 0.4859], ["N", 0.1667, 0.1667, 0.4859], ["N", 0.3333, 0.5, 0.4859], ["N", 0.5, 0.8333, 0.4859], ["N", 0.5, 0.3333, 0.4859], ["N", 0.6667, 0.6667, 0.4859], ["N", 0.8333, 1.0, 0.4859], ["N", 0.6667, 0.1667, 0.4859], ["N", 0.8333, 0.5, 0.4859], ["N", 0.0, 0.8333, 0.4859], ["N", 1.0, 0.3333, 0.4859], ["Ga", 0.1667, 0.6667, 0.4431], ["Ga", 0.3333, 1.0, 0.4431], ["Ga", 0.1667, 0.1667, 0.4431], ["Ga", 0.3333, 0.5, 0.4431], ["Ga", 0.5, 0.8333, 0.4431], ["Ga", 0.5, 0.3333, 0.4431], ["Ga", 0.6667, 0.6667, 0.4431], ["Ga", 0.8333, 1.0, 0.4431], ["Ga", 0.6667, 0.1667, 0.4431], ["Ga", 0.8333, 0.5, 0.4431], ["Ga", 0.0, 0.8333, 0.4431], ["Ga", 1.0, 0.3333, 0.4431], ["N", 0.0, 0.5, 0.4291], ["N", 0.1667, 0.8333, 0.4291], ["N", 0.0, 0.0, 0.4291], ["N", 0.1667, 0.3333, 0.4291], ["N", 0.3333, 0.6667, 0.4291], ["N", 0.3333, 0.1667, 0.4291], ["N", 0.5, 0.5, 0.4291], ["N", 0.6667, 0.8333, 0.4291], ["N", 0.5, 0.0, 0.4291], ["N", 0.6667, 0.3333, 0.4291], ["N", 0.8333, 0.6667, 0.4291], ["N", 0.8333, 0.1667, 0.4291], ["Ga", 0.0, 0.5, 0.3863], ["Ga", 0.1667, 0.8333, 0.3863], ["Ga", 0.0, 0.0, 0.3863], ["Ga", 0.1667, 0.3333, 0.3863], ["Ga", 0.3333, 0.6667, 0.3863], ["Ga", 0.3333, 0.1667, 0.3863], ["Ga", 0.5, 0.5, 0.3863], ["Ga", 0.6667, 0.8333, 0.3863], ["Ga", 0.5, 0.0, 0.3863], ["Ga", 0.6667, 0.3333, 0.3863], ["Ga", 0.8333, 0.6667, 0.3863], ["Ga", 0.8333, 0.1667, 0.3863], ["N", 0.1667, 0.6667, 0.3723], ["N", 0.3333, 1.0, 0.3723], ["N", 0.1667, 0.1667, 0.3723], ["N", 0.3333, 0.5, 0.3723], ["N", 0.5, 0.8333, 0.3723], ["N", 0.5, 0.3333, 0.3723], ["N", 0.6667, 0.6667, 0.3723], ["N", 0.8333, 1.0, 0.3723], ["N", 0.6667, 0.1667, 0.3723], ["N", 0.8333, 0.5, 0.3723], ["N", 0.0, 0.8333, 0.3723], ["N", 1.0, 0.3333, 0.3723], ["H", 0.3333, 1.0, 0.35], ["H", 0.1667, 0.1667, 0.35], ["H", 0.3333, 0.5, 0.35], ["H", 0.5, 0.8333, 0.35], ["H", 0.6667, 0.6667, 0.35], ["H", 0.6667, 0.1667, 0.35], ["H", 0.8333, 0.5, 0.35], ["H", 0.0, 0.8333, 0.35], ["H", 1.0, 0.3333, 0.35], ["Ga", 0.0029, 0.5134, 0.9989], ["Ga", 0.1699, 0.8469, 0.9988], ["Ga", 0.9965, 0.0017, 0.0007], ["Ga", 0.1639, 0.3425, 0.9974], ["Ga", 0.3308, 0.672, 0.9986], ["Ga", 0.3256, 0.1754, 0.0], ["Ga", 0.4994, 0.4991, 0.0], ["Ga", 0.666, 0.833, 0.9994], ["Ga", 0.4981, 0.0012, 0.0007], ["Ga", 0.6571, 0.3252, 0.9995], ["Ga", 0.831, 0.663, 0.0009], ["Ga", 0.8376, 0.1761, 0.0001], ["N", 0.1692, 0.678, 0.0138], ["N", 0.3358, 0.0108, 0.014], ["N", 0.1592, 0.1729, 0.0141], ["N", 0.3325, 0.5042, 0.0126], ["N", 0.4998, 0.8343, 0.0136], ["N", 0.4963, 0.3341, 0.0147], ["N", 0.6657, 0.6683, 0.014], ["N", 0.8293, 0.0031, 0.0135], ["N", 0.6668, 0.1657, 0.0142], ["N", 0.8279, 0.4945, 0.0137], ["N", 0.998, 0.8343, 0.0138], ["N", 0.0009, 0.3436, 0.0135], ["Ga", 0.1673, 0.6683, 0.0563], ["Ga", 0.3336, 0.0015, 0.0565], ["Ga", 0.1659, 0.1681, 0.0565], ["Ga", 0.3329, 0.5003, 0.0558], ["Ga", 0.4999, 0.8331, 0.0564], ["Ga", 0.4997, 0.3333, 0.0568], ["Ga", 0.6665, 0.6669, 0.0566], ["Ga", 0.8325, 0.0003, 0.0564], ["Ga", 0.6669, 0.1667, 0.0567], ["Ga", 0.8328, 0.4986, 0.0563], ["Ga", 0.0003, 0.8333, 0.0565], ["Ga", 0.0008, 0.335, 0.0562], ["N", 0.0, 0.5, 0.0708], ["N", 0.1667, 0.8333, 0.0708], ["N", 0.0, 0.0, 0.0708], ["N", 0.1667, 0.3333, 0.0708], ["N", 0.3333, 0.6667, 0.0708], ["N", 0.3333, 0.1667, 0.0708], ["N", 0.5, 0.5, 0.0708], ["N", 0.6667, 0.8333, 0.0708], ["N", 0.5, 0.0, 0.0708], ["N", 0.6667, 0.3333, 0.0708], ["N", 0.8333, 0.6667, 0.0708], ["N", 0.8333, 0.1667, 0.0708], ["Ga", 0.0, 0.5, 0.1136], ["Ga", 0.1667, 0.8333, 0.1136], ["Ga", 0.0, 0.0, 0.1136], ["Ga", 0.1667, 0.3333, 0.1136], ["Ga", 0.3333, 0.6667, 0.1136], ["Ga", 0.3333, 0.1667, 0.1136], ["Ga", 0.5, 0.5, 0.1136], ["Ga", 0.6667, 0.8333, 0.1136], ["Ga", 0.5, 0.0, 0.1136], ["Ga", 0.6667, 0.3333, 0.1136], ["Ga", 0.8333, 0.6667, 0.1136], ["Ga", 0.8333, 0.1667, 0.1136], ["N", 0.1667, 0.6667, 0.1276], ["N", 0.3333, 1.0, 0.1276], ["N", 0.1667, 0.1667, 0.1276], ["N", 0.3333, 0.5, 0.1276], ["N", 0.5, 0.8333, 0.1276], ["N", 0.5, 0.3333, 0.1276], ["N", 0.6667, 0.6667, 0.1276], ["N", 0.8333, 1.0, 0.1276], ["N", 0.6667, 0.1667, 0.1276], ["N", 0.8333, 0.5, 0.1276], ["N", 0.0, 0.8333, 0.1276], ["N", 1.0, 0.3333, 0.1276], ["Ga", 0.1667, 0.6667, 0.1704], ["Ga", 0.3333, 1.0, 0.1704], ["Ga", 0.1667, 0.1667, 0.1704], ["Ga", 0.3333, 0.5, 0.1704], ["Ga", 0.5, 0.8333, 0.1704], ["Ga", 0.5, 0.3333, 0.1704], ["Ga", 0.6667, 0.6667, 0.1704], ["Ga", 0.8333, 1.0, 0.1704], ["Ga", 0.6667, 0.1667, 0.1704], ["Ga", 0.8333, 0.5, 0.1704], ["Ga", 0.0, 0.8333, 0.1704], ["Ga", 1.0, 0.3333, 0.1704], ["N", 0.0, 0.5, 0.1844], ["N", 0.1667, 0.8333, 0.1844], ["N", 0.0, 0.0, 0.1844], ["N", 0.1667, 0.3333, 0.1844], ["N", 0.3333, 0.6667, 0.1844], ["N", 0.3333, 0.1667, 0.1844], ["N", 0.5, 0.5, 0.1844], ["N", 0.6667, 0.8333, 0.1844], ["N", 0.5, 0.0, 0.1844], ["N", 0.6667, 0.3333, 0.1844], ["N", 0.8333, 0.6667, 0.1844], ["N", 0.8333, 0.1667, 0.1844], ["Ga", 0.0, 0.5, 0.2272], ["Ga", 0.1667, 0.8333, 0.2272], ["Ga", 0.0, 0.0, 0.2272], ["Ga", 0.1667, 0.3333, 0.2272], ["Ga", 0.3333, 0.6667, 0.2272], ["Ga", 0.3333, 0.1667, 0.2272], ["Ga", 0.5, 0.5, 0.2272], ["Ga", 0.6667, 0.8333, 0.2272], ["Ga", 0.5, 0.0, 0.2272], ["Ga", 0.6667, 0.3333, 0.2272], ["Ga", 0.8333, 0.6667, 0.2272], ["Ga", 0.8333, 0.1667, 0.2272], ["N", 0.1667, 0.6667, 0.2411], ["N", 0.3333, 1.0, 0.2411], ["N", 0.1667, 0.1667, 0.2411], ["N", 0.3333, 0.5, 0.2411], ["N", 0.5, 0.8333, 0.2411], ["N", 0.5, 0.3333, 0.2411], ["N", 0.6667, 0.6667, 0.2411], ["N", 0.8333, 1.0, 0.2411], ["N", 0.6667, 0.1667, 0.2411], ["N", 0.8333, 0.5, 0.2411], ["N", 0.0, 0.8333, 0.2411], ["N", 1.0, 0.3333, 0.2411], ["H", 0.3333, 1.0, 0.2635], ["H", 0.1667, 0.1667, 0.2635], ["H", 0.3333, 0.5, 0.2635], ["H", 0.5, 0.8333, 0.2635], ["H", 0.6667, 0.6667, 0.2635], ["H", 0.6667, 0.1667, 0.2635], ["H", 0.8333, 0.5, 0.2635], ["H", 0.0, 0.8333, 0.2635], ["H", 1.0, 0.3333, 0.2635], ["O", 0.6807, 0.8849, 0.8465], ["O", 0.6742, 0.6093, 0.8353], ["Y", 0.6721, 0.2711, 0.8723], ["Y", 0.1998, 0.5648, 0.6824], ["O", 0.7367, 0.8204, 0.7222], ["Y", 0.0911, 0.947, 0.8721], ["O", 0.1427, 0.3527, 0.9568], ["O", 0.5919, 0.065, 0.7682], ["O", 0.3874, 0.7219, 0.7146], ["O", 0.9903, 0.7661, 0.8402], ["O", 0.2911, 0.9788, 0.7734], ["Y", 0.377, 0.3613, 0.6837], ["O", 0.3336, 0.9387, 0.8996], ["O", 0.195, 0.3549, 0.6559], ["O", 0.0125, 0.8985, 0.7216], ["O", 0.8209, 0.64, 0.9611], ["O", 0.0119, 0.0256, 0.6548], ["O", 0.6797, 0.3212, 0.6559], ["O", 0.6649, 0.8273, 0.9569], ["Y", 0.1569, 0.8263, 0.8079], ["O", 0.2143, 0.46, 0.7869], ["O", 0.0291, 0.5543, 0.9593], ["O", 0.4049, 0.6001, 0.8319], ["O", 0.4527, 0.7598, 0.7791], ["O", 0.8448, 0.4085, 0.845], ["Y", 0.1536, 0.9649, 0.6782], ["O", 0.2374, 0.1435, 0.8968], ["Y", 0.6383, 0.4371, 0.7436], ["Y", 0.5865, 0.678, 0.8684], ["Y", 0.3989, 0.0987, 0.9378], ["O", 0.1975, 0.8944, 0.9595], ["O", 0.2314, 0.0349, 0.8308], ["O", 0.6282, 0.1274, 0.831], ["Y", 0.4974, 0.4511, 0.8094], ["Y", 0.9864, 0.6948, 0.7416], ["O", 0.1355, 0.3885, 0.7131], ["O", 0.9726, 0.0233, 0.8376], ["O", 0.8007, 0.5884, 0.7141], ["Y", 0.7938, 0.3456, 0.8009], ["Y", 0.1165, 0.172, 0.9346], ["O", 0.9533, 0.8234, 0.7769], ["O", 0.2943, 0.1876, 0.9601], ["Y", 0.8304, 0.8053, 0.8165], ["Y", 0.0647, 0.4513, 0.751], ["O", 0.1725, 0.8137, 0.6539], ["Y", 0.0314, 0.1939, 0.6858], ["Ta", 0.2922, 0.6357, 0.8048], ["O", 0.8483, 0.6475, 0.654], ["O", 0.8686, 0.0892, 0.7237], ["Y", 0.4636, 0.9093, 0.8705], ["Y", 0.5261, 0.8497, 0.6768], ["Y", 0.9672, 0.5931, 0.8718], ["Y", 0.9772, 0.3857, 0.9308], ["Y", 0.4784, 0.637, 0.9358], ["Y", 0.4406, 0.1279, 0.807], ["Y", 0.5212, 0.1531, 0.6849], ["Y", 0.54, 0.6862, 0.7434], ["Y", 0.1966, 0.7402, 0.9321], ["O", 0.0154, 0.4754, 0.653], ["Y", 0.6783, 0.0174, 0.9394], ["O", 0.611, 0.2835, 0.9603], ["Y", 0.8725, 0.0887, 0.8707], ["O", 0.3392, 0.2497, 0.7858], ["O", 0.8446, 0.1928, 0.9585], ["O", 0.31, 0.9812, 0.712], ["O", 0.8882, 0.5067, 0.7677], ["O", 0.5202, 0.0087, 0.6522], ["O", 0.3364, 0.6852, 0.9579], ["O", 0.2662, 0.3207, 0.8459], ["O", 0.515, 0.2847, 0.9026], ["O", 0.1572, 0.6076, 0.8349], ["O", 0.5974, 0.5722, 0.7723], ["Ta", 0.7397, 0.143, 0.7381], ["O", 0.4999, 0.9953, 0.9597], ["O", 0.9789, 0.9976, 0.9607], ["O", 0.5833, 0.0119, 0.7129], ["O", 0.687, 0.8332, 0.654], ["O", 0.9394, 0.9891, 0.9], ["O", 0.0598, 0.1032, 0.764], ["O", 0.7627, 0.9056, 0.7796], ["O", 0.8749, 0.2504, 0.7689], ["O", 0.0551, 0.5856, 0.7131], ["O", 0.1898, 0.1676, 0.7024], ["O", 0.1842, 0.6884, 0.7736], ["Y", 0.6697, 0.4656, 0.9348], ["O", 0.6737, 0.0778, 0.8925], ["Y", 0.6095, 0.9421, 0.8056], ["Y", 0.8616, 0.485, 0.68], ["O", 0.498, 0.2939, 0.8458], ["O", 0.677, 0.6641, 0.909], ["O", 0.532, 0.5081, 0.6533], ["O", 0.1175, 0.5663, 0.8984], ["O", 0.5238, 0.5357, 0.712], ["Y", 0.8758, 0.8125, 0.9329], ["Ta", 0.9017, 0.9393, 0.7482], ["Ta", 0.3786, 0.2957, 0.8765], ["O", 0.6043, 0.3319, 0.7884], ["O", 0.3795, 0.866, 0.8232], ["O", 0.8162, 0.4269, 0.9044], ["O", 0.7508, 0.2919, 0.7167], ["O", 0.4278, 0.7188, 0.891], ["O", 0.3663, 0.6804, 0.6518], ["Y", 0.2658, 0.1247, 0.7427], ["O", 0.4032, 0.4643, 0.8925], ["Y", 0.1479, 0.1737, 0.8093], ["O", 0.3531, 0.1638, 0.6565], ["Y", 0.7039, 0.6746, 0.6813], ["Y", 0.3822, 0.8839, 0.7436], ["Y", 0.2254, 0.4927, 0.8712], ["O", 0.0171, 0.7709, 0.9028], ["O", 0.0413, 0.2862, 0.8917], ["O", 0.4687, 0.2696, 0.7186], ["O", 0.5094, 0.4939, 0.9598]]}, "structure_after_r2scan": {"lattice_angstrom": [[9.567, 5.524, 0.0], [-9.567, 5.524, 0.0], [0.0, 0.0, 45.734]], "sites_fractional": [["Ga", 0.0053, 0.4968, 0.6134], ["Ga", 0.1701, 0.8266, 0.6147], ["Ga", 0.0044, 0.0012, 0.6148], ["Ga", 0.1767, 0.3349, 0.6156], ["Ga", 0.3391, 0.6656, 0.6125], ["Ga", 0.3391, 0.1637, 0.6155], ["Ga", 0.5073, 0.5004, 0.6139], ["Ga", 0.6708, 0.8296, 0.614], ["Ga", 0.5018, 0.9971, 0.6128], ["Ga", 0.669, 0.3319, 0.6157], ["Ga", 0.8404, 0.6644, 0.6144], ["Ga", 0.8354, 0.1655, 0.6052], ["N", 0.1699, 0.6619, 0.599], ["N", 0.3355, 0.9974, 0.5998], ["N", 0.1732, 0.1673, 0.6007], ["N", 0.3391, 0.4984, 0.5995], ["N", 0.5065, 0.8333, 0.599], ["N", 0.5038, 0.3304, 0.6003], ["N", 0.6741, 0.6663, 0.5995], ["N", 0.8364, 0.9979, 0.5995], ["N", 0.6687, 0.1669, 0.5991], ["N", 0.8369, 0.4955, 0.6001], ["N", 0.0041, 0.8339, 0.6004], ["N", 0.0072, 0.3302, 0.5995], ["Ga", 0.1673, 0.6668, 0.5568], ["Ga", 0.3327, 0.9998, 0.5572], ["Ga", 0.1682, 0.1672, 0.5578], ["Ga", 0.3342, 0.4996, 0.5571], ["Ga", 0.5008, 0.8332, 0.5567], ["Ga", 0.5, 0.3327, 0.5575], ["Ga", 0.6676, 0.6662, 0.5571], ["Ga", 0.8337, 0.9972, 0.5561], ["Ga", 0.6647, 0.1672, 0.556], ["Ga", 0.8333, 0.4995, 0.5574], ["Ga", 0.0005, 0.8331, 0.5576], ["Ga", 0.0036, 0.3354, 0.5561], ["N", 0.0, 0.5, 0.5427], ["N", 0.1667, 0.8333, 0.5427], ["N", 0.0, 0.0, 0.5427], ["N", 0.1667, 0.3333, 0.5427], ["N", 0.3333, 0.6667, 0.5427], ["N", 0.3333, 0.1667, 0.5427], ["N", 0.5, 0.5, 0.5427], ["N", 0.6667, 0.8333, 0.5427], ["N", 0.5, 0.0, 0.5427], ["N", 0.6667, 0.3333, 0.5427], ["N", 0.8333, 0.6667, 0.5427], ["N", 0.8333, 0.1667, 0.5427], ["Ga", 0.0, 0.5, 0.4999], ["Ga", 0.1667, 0.8333, 0.4999], ["Ga", 0.0, 0.0, 0.4999], ["Ga", 0.1667, 0.3333, 0.4999], ["Ga", 0.3333, 0.6667, 0.4999], ["Ga", 0.3333, 0.1667, 0.4999], ["Ga", 0.5, 0.5, 0.4999], ["Ga", 0.6667, 0.8333, 0.4999], ["Ga", 0.5, 0.0, 0.4999], ["Ga", 0.6667, 0.3333, 0.4999], ["Ga", 0.8333, 0.6667, 0.4999], ["Ga", 0.8333, 0.1667, 0.4999], ["N", 0.1667, 0.6667, 0.4859], ["N", 0.3333, 1.0, 0.4859], ["N", 0.1667, 0.1667, 0.4859], ["N", 0.3333, 0.5, 0.4859], ["N", 0.5, 0.8333, 0.4859], ["N", 0.5, 0.3333, 0.4859], ["N", 0.6667, 0.6667, 0.4859], ["N", 0.8333, 1.0, 0.4859], ["N", 0.6667, 0.1667, 0.4859], ["N", 0.8333, 0.5, 0.4859], ["N", 0.0, 0.8333, 0.4859], ["N", 1.0, 0.3333, 0.4859], ["Ga", 0.1667, 0.6667, 0.4431], ["Ga", 0.3333, 1.0, 0.4431], ["Ga", 0.1667, 0.1667, 0.4431], ["Ga", 0.3333, 0.5, 0.4431], ["Ga", 0.5, 0.8333, 0.4431], ["Ga", 0.5, 0.3333, 0.4431], ["Ga", 0.6667, 0.6667, 0.4431], ["Ga", 0.8333, 1.0, 0.4431], ["Ga", 0.6667, 0.1667, 0.4431], ["Ga", 0.8333, 0.5, 0.4431], ["Ga", 0.0, 0.8333, 0.4431], ["Ga", 1.0, 0.3333, 0.4431], ["N", 0.0, 0.5, 0.4291], ["N", 0.1667, 0.8333, 0.4291], ["N", 0.0, 0.0, 0.4291], ["N", 0.1667, 0.3333, 0.4291], ["N", 0.3333, 0.6667, 0.4291], ["N", 0.3333, 0.1667, 0.4291], ["N", 0.5, 0.5, 0.4291], ["N", 0.6667, 0.8333, 0.4291], ["N", 0.5, 0.0, 0.4291], ["N", 0.6667, 0.3333, 0.4291], ["N", 0.8333, 0.6667, 0.4291], ["N", 0.8333, 0.1667, 0.4291], ["Ga", 0.0, 0.5, 0.3863], ["Ga", 0.1667, 0.8333, 0.3863], ["Ga", 0.0, 0.0, 0.3863], ["Ga", 0.1667, 0.3333, 0.3863], ["Ga", 0.3333, 0.6667, 0.3863], ["Ga", 0.3333, 0.1667, 0.3863], ["Ga", 0.5, 0.5, 0.3863], ["Ga", 0.6667, 0.8333, 0.3863], ["Ga", 0.5, 0.0, 0.3863], ["Ga", 0.6667, 0.3333, 0.3863], ["Ga", 0.8333, 0.6667, 0.3863], ["Ga", 0.8333, 0.1667, 0.3863], ["N", 0.1667, 0.6667, 0.3723], ["N", 0.3333, 1.0, 0.3723], ["N", 0.1667, 0.1667, 0.3723], ["N", 0.3333, 0.5, 0.3723], ["N", 0.5, 0.8333, 0.3723], ["N", 0.5, 0.3333, 0.3723], ["N", 0.6667, 0.6667, 0.3723], ["N", 0.8333, 1.0, 0.3723], ["N", 0.6667, 0.1667, 0.3723], ["N", 0.8333, 0.5, 0.3723], ["N", 0.0, 0.8333, 0.3723], ["N", 1.0, 0.3333, 0.3723], ["H", 0.3333, 1.0, 0.35], ["H", 0.1667, 0.1667, 0.35], ["H", 0.3333, 0.5, 0.35], ["H", 0.5, 0.8333, 0.35], ["H", 0.6667, 0.6667, 0.35], ["H", 0.6667, 0.1667, 0.35], ["H", 0.8333, 0.5, 0.35], ["H", 0.0, 0.8333, 0.35], ["H", 1.0, 0.3333, 0.35], ["Ga", 0.9993, 0.5105, 0.9991], ["Ga", 0.1672, 0.8445, 0.999], ["Ga", 0.9927, 0.9988, 0.0006], ["Ga", 0.1608, 0.3404, 0.9974], ["Ga", 0.3276, 0.6706, 0.999], ["Ga", 0.3227, 0.174, 0.9998], ["Ga", 0.4963, 0.4977, 0.0005], ["Ga", 0.6621, 0.8302, 0.9997], ["Ga", 0.4963, 0.0001, 0.0011], ["Ga", 0.654, 0.3234, 0.9998], ["Ga", 0.8274, 0.6602, 0.0008], ["Ga", 0.834, 0.1733, 0.0002], ["N", 0.1656, 0.6757, 0.0138], ["N", 0.3333, 0.0096, 0.0139], ["N", 0.156, 0.1708, 0.0138], ["N", 0.3291, 0.5026, 0.0127], ["N", 0.4969, 0.8327, 0.0138], ["N", 0.4931, 0.3323, 0.0148], ["N", 0.6631, 0.6666, 0.0142], ["N", 0.8263, 0.0008, 0.0135], ["N", 0.6647, 0.1646, 0.0145], ["N", 0.8253, 0.4928, 0.0138], ["N", 0.9951, 0.8322, 0.0136], ["N", 0.998, 0.3413, 0.0134], ["Ga", 0.1667, 0.668, 0.0564], ["Ga", 0.3333, 0.0015, 0.0565], ["Ga", 0.1654, 0.1679, 0.0564], ["Ga", 0.3323, 0.5, 0.0559], ["Ga", 0.4996, 0.8329, 0.0565], ["Ga", 0.4992, 0.333, 0.0569], ["Ga", 0.6662, 0.6668, 0.0568], ["Ga", 0.8321, 0.0001, 0.0565], ["Ga", 0.6667, 0.1666, 0.0568], ["Ga", 0.8324, 0.4984, 0.0564], ["Ga", 0.9998, 0.833, 0.0565], ["Ga", 0.0004, 0.3347, 0.0562], ["N", 0.0, 0.5, 0.0708], ["N", 0.1667, 0.8333, 0.0708], ["N", 0.0, 0.0, 0.0708], ["N", 0.1667, 0.3333, 0.0708], ["N", 0.3333, 0.6667, 0.0708], ["N", 0.3333, 0.1667, 0.0708], ["N", 0.5, 0.5, 0.0708], ["N", 0.6667, 0.8333, 0.0708], ["N", 0.5, 0.0, 0.0708], ["N", 0.6667, 0.3333, 0.0708], ["N", 0.8333, 0.6667, 0.0708], ["N", 0.8333, 0.1667, 0.0708], ["Ga", 0.0, 0.5, 0.1136], ["Ga", 0.1667, 0.8333, 0.1136], ["Ga", 0.0, 0.0, 0.1136], ["Ga", 0.1667, 0.3333, 0.1136], ["Ga", 0.3333, 0.6667, 0.1136], ["Ga", 0.3333, 0.1667, 0.1136], ["Ga", 0.5, 0.5, 0.1136], ["Ga", 0.6667, 0.8333, 0.1136], ["Ga", 0.5, 0.0, 0.1136], ["Ga", 0.6667, 0.3333, 0.1136], ["Ga", 0.8333, 0.6667, 0.1136], ["Ga", 0.8333, 0.1667, 0.1136], ["N", 0.1667, 0.6667, 0.1276], ["N", 0.3333, 1.0, 0.1276], ["N", 0.1667, 0.1667, 0.1276], ["N", 0.3333, 0.5, 0.1276], ["N", 0.5, 0.8333, 0.1276], ["N", 0.5, 0.3333, 0.1276], ["N", 0.6667, 0.6667, 0.1276], ["N", 0.8333, 1.0, 0.1276], ["N", 0.6667, 0.1667, 0.1276], ["N", 0.8333, 0.5, 0.1276], ["N", 0.0, 0.8333, 0.1276], ["N", 1.0, 0.3333, 0.1276], ["Ga", 0.1667, 0.6667, 0.1704], ["Ga", 0.3333, 1.0, 0.1704], ["Ga", 0.1667, 0.1667, 0.1704], ["Ga", 0.3333, 0.5, 0.1704], ["Ga", 0.5, 0.8333, 0.1704], ["Ga", 0.5, 0.3333, 0.1704], ["Ga", 0.6667, 0.6667, 0.1704], ["Ga", 0.8333, 1.0, 0.1704], ["Ga", 0.6667, 0.1667, 0.1704], ["Ga", 0.8333, 0.5, 0.1704], ["Ga", 0.0, 0.8333, 0.1704], ["Ga", 1.0, 0.3333, 0.1704], ["N", 0.0, 0.5, 0.1844], ["N", 0.1667, 0.8333, 0.1844], ["N", 0.0, 0.0, 0.1844], ["N", 0.1667, 0.3333, 0.1844], ["N", 0.3333, 0.6667, 0.1844], ["N", 0.3333, 0.1667, 0.1844], ["N", 0.5, 0.5, 0.1844], ["N", 0.6667, 0.8333, 0.1844], ["N", 0.5, 0.0, 0.1844], ["N", 0.6667, 0.3333, 0.1844], ["N", 0.8333, 0.6667, 0.1844], ["N", 0.8333, 0.1667, 0.1844], ["Ga", 0.0, 0.5, 0.2272], ["Ga", 0.1667, 0.8333, 0.2272], ["Ga", 0.0, 0.0, 0.2272], ["Ga", 0.1667, 0.3333, 0.2272], ["Ga", 0.3333, 0.6667, 0.2272], ["Ga", 0.3333, 0.1667, 0.2272], ["Ga", 0.5, 0.5, 0.2272], ["Ga", 0.6667, 0.8333, 0.2272], ["Ga", 0.5, 0.0, 0.2272], ["Ga", 0.6667, 0.3333, 0.2272], ["Ga", 0.8333, 0.6667, 0.2272], ["Ga", 0.8333, 0.1667, 0.2272], ["N", 0.1667, 0.6667, 0.2411], ["N", 0.3333, 1.0, 0.2411], ["N", 0.1667, 0.1667, 0.2411], ["N", 0.3333, 0.5, 0.2411], ["N", 0.5, 0.8333, 0.2411], ["N", 0.5, 0.3333, 0.2411], ["N", 0.6667, 0.6667, 0.2411], ["N", 0.8333, 1.0, 0.2411], ["N", 0.6667, 0.1667, 0.2411], ["N", 0.8333, 0.5, 0.2411], ["N", 0.0, 0.8333, 0.2411], ["N", 1.0, 0.3333, 0.2411], ["H", 0.3333, 1.0, 0.2635], ["H", 0.1667, 0.1667, 0.2635], ["H", 0.3333, 0.5, 0.2635], ["H", 0.5, 0.8333, 0.2635], ["H", 0.6667, 0.6667, 0.2635], ["H", 0.6667, 0.1667, 0.2635], ["H", 0.8333, 0.5, 0.2635], ["H", 0.0, 0.8333, 0.2635], ["H", 1.0, 0.3333, 0.2635], ["O", 0.6616, 0.8696, 0.8467], ["O", 0.6581, 0.5912, 0.8363], ["Y", 0.6579, 0.2592, 0.8725], ["Y", 0.1896, 0.5568, 0.6828], ["O", 0.7263, 0.8103, 0.722], ["Y", 0.067, 0.9339, 0.8712], ["O", 0.1365, 0.3461, 0.9567], ["O", 0.5771, 0.0545, 0.7685], ["O", 0.3758, 0.7114, 0.715], ["O", 0.971, 0.7514, 0.8398], ["O", 0.2739, 0.965, 0.7734], ["Y", 0.3705, 0.3527, 0.6835], ["O", 0.3298, 0.9271, 0.9008], ["O", 0.1891, 0.3499, 0.6564], ["O", 0.0044, 0.8924, 0.7217], ["O", 0.8097, 0.6316, 0.9612], ["O", 0.0058, 0.0219, 0.6547], ["O", 0.6717, 0.3157, 0.6561], ["O", 0.6552, 0.8184, 0.9574], ["Y", 0.142, 0.813, 0.8082], ["O", 0.1949, 0.4468, 0.787], ["O", 0.0207, 0.5457, 0.9593], ["O", 0.3889, 0.5859, 0.8318], ["O", 0.4376, 0.7476, 0.7792], ["O", 0.834, 0.3929, 0.8455], ["Y", 0.1451, 0.9592, 0.6783], ["O", 0.2209, 0.1258, 0.8965], ["Y", 0.6282, 0.4301, 0.7442], ["Y", 0.5706, 0.6634, 0.8688], ["Y", 0.3901, 0.0871, 0.938], ["O", 0.1941, 0.8863, 0.9596], ["O", 0.2135, 0.0202, 0.8307], ["O", 0.6143, 0.1147, 0.8313], ["Y", 0.481, 0.4372, 0.8097], ["Y", 0.9744, 0.6872, 0.7413], ["O", 0.1137, 0.3773, 0.7132], ["O", 0.9523, 0.0074, 0.8371], ["O", 0.789, 0.579, 0.7141], ["Y", 0.7802, 0.3375, 0.8011], ["Y", 0.1068, 0.1641, 0.9345], ["O", 0.937, 0.8124, 0.7766], ["O", 0.2863, 0.1787, 0.9598], ["Y", 0.8091, 0.7856, 0.8155], ["Y", 0.0475, 0.4412, 0.751], ["O", 0.1689, 0.8126, 0.6538], ["Y", 0.0218, 0.1875, 0.6858], ["Ta", 0.2764, 0.623, 0.8046], ["O", 0.8435, 0.6449, 0.6545], ["O", 0.8575, 0.0796, 0.7241], ["Y", 0.4532, 0.8968, 0.8703], ["Y", 0.5163, 0.8409, 0.677], ["Y", 0.9535, 0.5811, 0.8719], ["Y", 0.965, 0.3764, 0.9307], ["Y", 0.4648, 0.6269, 0.9361], ["Y", 0.4263, 0.1143, 0.8067], ["Y", 0.5137, 0.1456, 0.6853], ["Y", 0.5306, 0.6785, 0.7438], ["Y", 0.1871, 0.7305, 0.9318], ["O", 0.0072, 0.4695, 0.6531], ["Y", 0.6716, 0.0084, 0.9392], ["O", 0.6049, 0.2794, 0.9609], ["Y", 0.8563, 0.0783, 0.8702], ["O", 0.3257, 0.2366, 0.7862], ["O", 0.8373, 0.184, 0.9586], ["O", 0.3017, 0.9756, 0.7119], ["O", 0.8706, 0.4965, 0.7673], ["O", 0.5185, 0.0043, 0.6525], ["O", 0.3281, 0.6804, 0.9584], ["O", 0.2486, 0.3048, 0.8459], ["O", 0.5009, 0.274, 0.9028], ["O", 0.1441, 0.5981, 0.8352], ["O", 0.5899, 0.5672, 0.7737], ["Ta", 0.7272, 0.132, 0.7386], ["O", 0.4987, 0.9925, 0.9603], ["O", 0.971, 0.9891, 0.9605], ["O", 0.5709, 0.001, 0.7135], ["O", 0.6786, 0.827, 0.6543], ["O", 0.9181, 0.9765, 0.8997], ["O", 0.0478, 0.0937, 0.7639], ["O", 0.7483, 0.8965, 0.7791], ["O", 0.8597, 0.2397, 0.7698], ["O", 0.0457, 0.5809, 0.7132], ["O", 0.1815, 0.1637, 0.7027], ["O", 0.1683, 0.6757, 0.7738], ["Y", 0.6563, 0.4565, 0.9347], ["O", 0.6624, 0.0683, 0.8926], ["Y", 0.5949, 0.9305, 0.8055], ["Y", 0.8529, 0.4787, 0.68], ["O", 0.4802, 0.2763, 0.846], ["O", 0.6618, 0.6523, 0.9094], ["O", 0.5246, 0.5029, 0.6535], ["O", 0.1044, 0.5547, 0.8984], ["O", 0.5128, 0.527, 0.7127], ["Y", 0.8617, 0.8028, 0.9329], ["Ta", 0.8901, 0.9308, 0.7481], ["Ta", 0.3614, 0.2798, 0.8766], ["O", 0.59, 0.3218, 0.7889], ["O", 0.3653, 0.8547, 0.8231], ["O", 0.8032, 0.4177, 0.9044], ["O", 0.7419, 0.2819, 0.7172], ["O", 0.4149, 0.7061, 0.8914], ["O", 0.3561, 0.6739, 0.6521], ["Y", 0.255, 0.1157, 0.7426], ["O", 0.3849, 0.4482, 0.8926], ["Y", 0.1317, 0.1568, 0.8093], ["O", 0.3469, 0.1583, 0.6567], ["Y", 0.6944, 0.667, 0.6814], ["Y", 0.3689, 0.8734, 0.7435], ["Y", 0.21, 0.4783, 0.8708], ["O", 0.0037, 0.7619, 0.9026], ["O", 0.0272, 0.2731, 0.8922], ["O", 0.46, 0.2616, 0.719], ["O", 0.4995, 0.4878, 0.9604]]}, "definitions": "The barrier for holes is the channel's valence edge less the insulator's, and that for electrons is the insulator's conduction edge less the channel's. By our own rule, the glass's valence edge passes over one filled level for every 20 anions, which in oxides usually puts it 0.2 to 0.7 eV under the highest, and with nitrogen can put it further. Its conduction edge passes over up to as many empty levels that are spread over fewer than ten atoms.", "run_times": ["r²SCAN and HSE06 on the channel's crystal (4 atoms): 11 s on 16 vCPUs (Intel Xeon).", "melt, quench and vibrations of the glass with PET-MAD, 6 runs (99 atoms): 1,136 to 1,350 s each on 4 vCPUs (AMD EPYC, Intel Xeon).", "r²SCAN relaxation of the glass in the DFT code, 6 runs (99 atoms): 85 to 481 s each on 16 vCPUs (AMD EPYC, Intel Xeon).", "levels of the glass in the DFT code, once with HSE06 and twice with dielectric-dependent PBE0, 6 runs (99 atoms): 173 to 335 s each on 16 vCPUs (AMD EPYC).", "melt and quench of the insulator on the channel with PET-MAD, 10 runs (281 atoms): 1,402 to 5,610 s each on 16 vCPUs (AMD EPYC).", "r²SCAN relaxation of the stack in the DFT code, 10 runs (371 atoms): 332 to 709 s each on 16 vCPUs (AMD EPYC, Intel Xeon)."]}